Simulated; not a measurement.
{"formula": "Cs2BeSiS4", "space_group": "Fddd", "property": "spin–orbit splittings at the band edges", "method": {"name": "r²SCAN with spin–orbit coupling", "program": "dft", "known_error": "In our tests on 11 semiconductors with no atom heavier than tellurium, r²SCAN's split-off energies were typically 5% under the measured ones (in Carrier and Wei, arXiv:cond-mat/0403409), while its gaps are usually too narrow, and its spin splittings have had only one test against measurement (Sakano et al., arXiv:1205.3005)."}, "notes": ["The bands, and so the gap, were made self-consistent with spin–orbit coupling, with no atom moved.", "The crystal has an inversion, which with time reversal keeps every level twofold, so no band's spins are split.", "Coordinates of k are in the reciprocal axes of the conventional cell.", "The remaining notes are on the crystal's structure and ground state.", "The gap in r²SCAN+rVV10 is typically 20 to 30% too narrow, by our tests."], "structure": {"origin_choice": 2, "cell": {"a": 5.476, "b": 13.379, "c": 24.39}, "sites": [["Cs", "16g", 0.125, 0.125, 0.3013], ["Be", "8a", 0.125, 0.125, 0.125], ["Si", "8b", 0.125, 0.125, 0.625], ["S", "32h", 0.1236, 0.2891, 0.8277]], "relaxed_in": "r²SCAN+rVV10", "starting_structure": "a calculated one from the Alexandria database"}, "values": {"r²SCAN_gap_without_the_coupling_eV": 3.8, "r²SCAN_gap_with_the_coupling_eV": 3.8, "valence_top_at": "Γ", "conduction_bottom_at": "near k = (0.38, 1, 0.96)", "valence_spin_splitting_meV": 0, "valence_spin_splitting_coefficient_α_eV_Å": 0, "conduction_spin_splitting_meV": 0, "conduction_spin_splitting_coefficient_α_eV_Å": 0}, "ground_state": {"method": "r²SCAN+rVV10", "program": "dft", "energy_above_hull_meV_per_atom": 8, "magnetic_order": "none"}, "notes_on_the_results": {"notes": ["Without the coupling, neither edge is a threefold level that lies clear of the other bands, so no split-off energy is given.", "The remaining notes are on the crystal's structure and ground state.", "The crystal lies 8 meV per atom above another structure of this formula, one from our own calculations in space group Fddd too but with its atoms arranged differently."]}, "run_times": {"this_property": ["r²SCAN single point, 2 runs (16 atoms): 19 s (20 k-points) and 36 s (80 k-points) on 4 vCPUs (Intel Xeon).", "r²SCAN single point with band energies (16 atoms, 20 k-points, bands at 64 k-points): 9 s on 16 vCPUs (Intel Xeon).", "r²SCAN single point with band energies, 2 runs (16 atoms, 20 k-points): 36 s (bands at 27 k-points) and 36 s (bands at 21 k-points) on 4 vCPUs (Intel Xeon).", "r²SCAN+SOC single point with band energies (16 atoms, 20 k-points, with a search for the band edges over many further k-points): 26 s on 16 vCPUs (Intel Xeon).", "Together these used 18 vCPU-minutes."]}}